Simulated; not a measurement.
{"formula": "MgMn3CrO8", "space_group": "Cm", "property": "infrared spectrum", "method": {"name": "r²SCAN+U (U = 1.7 eV on Mn and 1 eV on Cr), from the harmonic vibrations at Γ and the Born charges, with those charges from Berry phases, and with the electronic permittivity in HSE06", "program": "dft", "known_error": "In our tests of r²SCAN on 200 measured infrared and Raman lines of 41 crystals, half of the frequencies were within 1.6% and nine in ten within 7%, soft ones worst, but no intensity was compared with a measurement; none of those tests was on a magnet."}, "notes": ["In our tests HSE06's electronic permittivity was 5% below the measured one in MnO, and 7 to 25% below PBEsol+U's in four oxides.", "By symmetry, the optical modes are 21A′ + 15A″, seen in both Raman and infrared spectra.", "Only a few kinds of bond are examined in naming a mode's motion, so it may also stretch others.", "The lines are at their harmonic, transverse frequencies. Stability away from Γ wasn't calculated. Intensities are areas, averaged over directions and for a mole of the formula as it's written. A relative one has the largest as 100. Brackets give the direction of the field that is absorbed. Only the main shares of the kinetic energy are given.", "The remaining notes are on the crystal's structure and ground state.", "In our tests on oxides, the gap in r²SCAN with a U missed measured ones by 0.5 eV on average, and was about as often too wide as too narrow.", "r²SCAN+U can choose the wrong magnetic order, or give one to a crystal that really has none."], "caution": "The crystal's structure or ground state is in some doubt; see the notes after the results.", "values": {"infrared_active_lines": 36, "strongest_line_cm-1": 459, "its_intensity_km_per_mol": 2054, "total_intensity_km_per_mol": 10095, "highest_polar_longitudinal_frequency_cm-1": 717, "lines": [{"frequency_cm-1": 159, "symmetry": "A′ (⊥ b)", "relative_intensity": 0, "raman_active": true, "kinetic_energy": "Mn 70%, Cr 18%"}, {"frequency_cm-1": 187, "symmetry": "A″ (∥ b)", "relative_intensity": 0, "raman_active": true, "kinetic_energy": "Mn 61%, O 23%, Cr 16%"}, {"frequency_cm-1": 196, "symmetry": "A″ (∥ b)", "relative_intensity": 0, "raman_active": true, "kinetic_energy": "Mn 64%, O 21%"}, {"frequency_cm-1": 246, "symmetry": "A′ (⊥ b)", "relative_intensity": 2, "raman_active": true, "kinetic_energy": "Mn 37%, Mg 30%, O 19%"}, {"frequency_cm-1": 271, "symmetry": "A′ (⊥ b)", "relative_intensity": 0, "raman_active": true, "kinetic_energy": "Mg 47%, O 28%, Mn 20%"}, {"frequency_cm-1": 272, "symmetry": "A″ (∥ b)", "relative_intensity": 0, "raman_active": true, "kinetic_energy": "Mg 43%, Mn 40%, O 17%"}, {"frequency_cm-1": 277, "symmetry": "A′ (⊥ b)", "relative_intensity": 3, "raman_active": true, "kinetic_energy": "Mg 28%, Mn 27%, Cr 25%"}, {"frequency_cm-1": 305, "symmetry": "A″ (∥ b)", "relative_intensity": 0, "raman_active": true, "kinetic_energy": "Mn 70%, Cr 24%"}, {"frequency_cm-1": 329, "symmetry": "A′ (⊥ b)", "relative_intensity": 2, "raman_active": true, "kinetic_energy": "O 76%"}, {"frequency_cm-1": 345, "symmetry": "A′ (⊥ b)", "relative_intensity": 23, "raman_active": true, "kinetic_energy": "Mn 32%, Mg 24%, O 22%"}, {"frequency_cm-1": 369, "symmetry": "A″ (∥ b)", "relative_intensity": 3, "raman_active": true, "kinetic_energy": "O 36%, Mn 35%, Mg 23%"}, {"frequency_cm-1": 387, "symmetry": "A′ (⊥ b)", "relative_intensity": 20, "raman_active": true, "kinetic_energy": "O 65%"}, {"frequency_cm-1": 391, "symmetry": "A′ (⊥ b)", "relative_intensity": 1, "raman_active": true, "kinetic_energy": "O 45%, Mn 39%"}, {"frequency_cm-1": 409, "symmetry": "A″ (∥ b)", "relative_intensity": 5, "raman_active": true, "kinetic_energy": "O 98%", "motion": "stretches Mn–O"}, {"frequency_cm-1": 412, "symmetry": "A″ (∥ b)", "relative_intensity": 56, "raman_active": true, "kinetic_energy": "O 84%", "motion": "stretches Mn–O"}, {"frequency_cm-1": 434, "symmetry": "A″ (∥ b)", "relative_intensity": 48, "raman_active": true, "kinetic_energy": "O 86%", "motion": "stretches Mn–O"}, {"frequency_cm-1": 442, "symmetry": "A″ (∥ b)", "relative_intensity": 70, "raman_active": true, "kinetic_energy": "O 88%", "motion": "stretches Mn–O"}, {"frequency_cm-1": 452, "symmetry": "A′ (⊥ b)", "relative_intensity": 1, "raman_active": true, "kinetic_energy": "O 96%"}, {"frequency_cm-1": 459, "symmetry": "A′ (⊥ b)", "relative_intensity": 100, "raman_active": true, "kinetic_energy": "O 77%, Cr 16%"}, {"frequency_cm-1": 467, "symmetry": "A″ (∥ b)", "relative_intensity": 6, "raman_active": true, "kinetic_energy": "O 82%"}, {"frequency_cm-1": 485, "symmetry": "A″ (∥ b)", "relative_intensity": 0, "raman_active": true, "kinetic_energy": "O 89%", "motion": "stretches Mn–O"}, {"frequency_cm-1": 485, "symmetry": "A′ (⊥ b)", "relative_intensity": 25, "raman_active": true, "kinetic_energy": "O 81%"}, {"frequency_cm-1": 494, "symmetry": "A′ (⊥ b)", "relative_intensity": 20, "raman_active": true, "kinetic_energy": "Mn 51%, O 31%"}, {"frequency_cm-1": 505, "symmetry": "A′ (⊥ b)", "relative_intensity": 33, "raman_active": true, "kinetic_energy": "O 70%, Mn 23%"}, {"frequency_cm-1": 522, "symmetry": "A″ (∥ b)", "relative_intensity": 0, "raman_active": true, "kinetic_energy": "O 87%", "motion": "stretches Mn–O"}, {"frequency_cm-1": 527, "symmetry": "A′ (⊥ b)", "relative_intensity": 3, "raman_active": true, "kinetic_energy": "O 81%"}, {"frequency_cm-1": 533, "symmetry": "A″ (∥ b)", "relative_intensity": 0, "raman_active": true, "kinetic_energy": "O 80%", "motion": "stretches Mn–O"}, {"frequency_cm-1": 546, "symmetry": "A′ (⊥ b)", "relative_intensity": 11, "raman_active": true, "kinetic_energy": "O 87%", "motion": "stretches Mn–O"}, {"frequency_cm-1": 587, "symmetry": "A′ (⊥ b)", "relative_intensity": 0, "raman_active": true, "kinetic_energy": "O 95%", "motion": "stretches Mn–O"}, {"frequency_cm-1": 596, "symmetry": "A′ (⊥ b)", "relative_intensity": 2, "raman_active": true, "kinetic_energy": "O 91%"}, {"frequency_cm-1": 600, "symmetry": "A″ (∥ b)", "relative_intensity": 2, "raman_active": true, "kinetic_energy": "O 95%", "motion": "stretches Mn–O"}, {"frequency_cm-1": 617, "symmetry": "A′ (⊥ b)", "relative_intensity": 11, "raman_active": true, "kinetic_energy": "O 78%, Mn 17%", "motion": "stretches Mn–O"}, {"frequency_cm-1": 632, "symmetry": "A′ (⊥ b)", "relative_intensity": 7, "raman_active": true, "kinetic_energy": "O 86%", "motion": "stretches Mn–O"}, {"frequency_cm-1": 634, "symmetry": "A′ (⊥ b)", "relative_intensity": 16, "raman_active": true, "kinetic_energy": "O 76%, Mn 19%", "motion": "stretches Mn–O and Mg–O"}, {"frequency_cm-1": 636, "symmetry": "A″ (∥ b)", "relative_intensity": 18, "raman_active": true, "kinetic_energy": "O 78%", "motion": "stretches Mn–O and Mg–O"}, {"frequency_cm-1": 672, "symmetry": "A′ (⊥ b)", "relative_intensity": 2, "raman_active": true, "kinetic_energy": "O 96%", "motion": "stretches Mg–O and Mn–O"}]}, "structure": {"cell": {"a": 10.148, "b": 5.749, "c": 5.814, "beta": 123.03}, "sites": [["Mg", "2a", 0, 0, 0], ["Mn", "2a", 0.3842, 0, 0.1288], ["Mn", "4b", 0.1314, 0.2557, 0.6225], ["Cr", "2a", 0.3836, 0, 0.6217], ["O", "2a", 0.1268, 0, 0.838], ["O", "2a", 0.1464, 0, 0.4118], ["O", "2a", 0.6156, 0, 0.8245], ["O", "2a", 0.6452, 0, 0.4271], ["O", "4b", 0.3618, 0.2271, 0.8609], ["O", "4b", 0.4125, 0.2239, 0.3963]], "relaxed_in": "r²SCAN+U (U = 1.7 eV on Mn and 1 eV on Cr)", "starting_structure": "a calculated one from the Materials Project"}, "ground_state": {"method": "r²SCAN+U", "program": "dft", "energy_above_hull_meV_per_atom": 47, "magnetic_order": "antiferromagnetic"}, "notes_on_the_results": {"notes": ["The Born charges, as means over directions and each element's atoms, are 2.18 for Mg, 3.52 for Mn, 2.94 for Cr and −1.96 for O. A line's dipole needn't follow from the mean Born charges, since their principal values run from 1.57 to 6.22 for Mn, from 1.68 to 5.18 for Cr and from −3.42 to −0.79 for O.", "The remaining notes are on the crystal's structure and ground state.", "Learned potentials relaxed some other structures of this formula and put them higher, and DFT didn't calculate them, so one may still be lower."]}, "run_times": {"this_property": ["r²SCAN+U finite-difference Γ-point phonons with their ground state (26 atoms, 81 k-points, spin-polarised): 27 min on 16 vCPUs (Intel Xeon).", "r²SCAN+U single point with Berry-phase polarisation, 47 runs (26 atoms, 7×7×7 k-mesh, spin-polarised): 42 s to 8.4 min each on 16 vCPUs, summing to 2.3 h.", "HSE06 single point (26 atoms, 30 k-points, spin-polarised): 10 min on 16 vCPUs (Intel Xeon).", "HSE06 DFPT permittivity and Born charges with their ground state (26 atoms, 30 k-points, further k-points of its own for the field's response, spin-polarised): 13 min on 32 vCPUs (Intel Xeon).", "Together these used 54 vCPU-hours."]}}